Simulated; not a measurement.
{"formula": "HfAuB", "space_group": "Cmcm", "property": "Bader charges", "method": {"name": "r²SCAN, with Bader's analysis of the density", "program": "our DFT code", "known_error": "In our tests on over 100 crystals, our DFT code's and VASP's mean charges of an element differed by 0.01 e in the median, and by about 0.3 e at most, in perchlorates, where our DFT code's match a calculation with all the electrons."}, "notes": ["A Bader charge is not an oxidation state: in a salt it's usually smaller, and in an alloy it also counts how the atoms share the space.", "Our own script averages the atoms' charges, and gives any maximum of the density on a bond between two like atoms of a non-metal or metalloid to those atoms.", "Electrons between the atoms, as in an electride, count as an atom's unless the density has a maximum there.", "The values leave out spin–orbit coupling."], "values": {"mean_charges_e": {"Hf": 1.74, "Au": -0.75, "B": -0.99}, "mean_basin_volumes_Å3": {"Hf": 12.3, "Au": 19.6, "B": 10.2}}, "structure": {"cell": {"a": 3.569, "b": 14.649, "c": 3.218}, "sites": [["Hf", "4c", 0, 0.0889, 0.25], ["Au", "4c", 0, 0.3016, 0.25], ["B", "4c", 0, 0.4714, 0.25]], "relaxed_in": "r²SCAN", "starting_structure": "a calculated one from the Alexandria database"}, "ground_state": {"method": "r²SCAN", "program": "our DFT code", "energy_above_hull_meV_per_atom": 77, "magnetic_order": "none"}, "run_times": {"this_property": ["Our DFT code, r²SCAN single point with Bader charges (6 atoms, 1,024 k-points): 33 s on 4 vCPUs (Intel Xeon)."]}}